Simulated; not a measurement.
{"formula": "Sr2Ag2BiAs", "space_group": "P-6m2", "property": "electric field gradients and quadrupole couplings", "method": {"name": "r²SCAN+rVV10", "program": "dft", "known_error": "In our tests on 74 crystals, 83 quadrupole couplings of various elements lay typically 10% from the measured ones, and within 25% four times in five, though small ones can be far off."}, "notes": ["The gradients are for atoms at rest. Vzz is the tensor's principal value of largest size. A coupling is the size of eQVzz/h, for the isotope's tabulated quadrupole moment Q (Stone, IAEA, INDC(NDS)-0833, 2021, and for Bi arXiv:2503.19488). A site's number counts its element's sites in the structure's order. The gradients are calculated with harder PAW data than usual, which can change the gradients at elements other than Bi by about a tenth.", "Spin–orbit coupling is left out, which can move the gradients at and beside Bi. In our tests it moved some heavy elements' by next to nothing, and Bi's in Bi₂Se₃ by over half."], "caution": "Some of these results are doubtful; see the notes after them.", "values": {"sites": {"Sr": {"Vzz_1e21_V_per_m2": 0.57, "asymmetry": 0.0, "isotope": "87Sr", "quadrupole_coupling_size_MHz": 4.23, "highest_NQR_line_MHz": 0.705}, "Ag1": {"Vzz_1e21_V_per_m2": 14.7, "asymmetry": 0.0}, "Ag2": {"Vzz_1e21_V_per_m2": 17.5, "asymmetry": 0.0}, "Bi": {"Vzz_1e21_V_per_m2": -17.4, "asymmetry": 0.0, "Vzz_axis": "along c", "isotope": "209Bi", "quadrupole_coupling_size_MHz": 178, "highest_NQR_line_MHz": 29.6}, "As": {"Vzz_1e21_V_per_m2": -13.5, "asymmetry": 0.0, "isotope": "75As", "quadrupole_coupling_size_MHz": 101, "highest_NQR_line_MHz": 50.6}}}, "structure": {"cell": {"a": 4.716, "c": 8.439}, "sites": [["Sr", "2g", 0, 0, 0.238], ["Ag", "1c", "1/3", "2/3", 0], ["Ag", "1f", "2/3", "1/3", 0.5], ["Bi", "1d", "1/3", "2/3", 0.5], ["As", "1e", "2/3", "1/3", 0]], "relaxed_in": "r²SCAN+rVV10", "starting_structure": "a calculated one from the Open Quantum Materials Database"}, "ground_state": {"method": "r²SCAN+rVV10", "program": "dft", "energy_above_hull_meV_per_atom": 36, "magnetic_order": "none"}, "notes_on_the_results": {"notes": ["By Löwdin's projections, Bi's p orbital along the axis of Vzz holds 1.43 electrons, and the two across it 1.31 each on average. These counts move charge from anions to cations, so they compare only between sites with like neighbours, and to about 0.03 electron. In our tests an imbalance of under 0.2 electron followed the gradient poorly.", "At Sr, Ag1, Ag2 and As, a coarser mesh of k-points may change the gradient by up to a quarter, or by 0.04 × 10²¹ V/m² where it is small.", "The remaining notes are on the crystal's structure and ground state.", "The ground state's bands, in r²SCAN+rVV10, touch or overlap only slightly, and that functional can close a real gap."]}, "run_times": {"this_property": ["r²SCAN+rVV10 single point with electric field gradients (6 atoms, 2,890 k-points, 800 eV cutoff): 36 s on 16 vCPUs (AMD EPYC).", "r²SCAN+rVV10 single point with electric field gradients (6 atoms, 1,568 k-points, 800 eV cutoff): 52 s on 4 vCPUs (AMD EPYC).", "r²SCAN+rVV10 single point (6 atoms, 726 k-points): 20 s on 4 vCPUs (AMD EPYC).", "Together these used 14 vCPU-minutes."]}}